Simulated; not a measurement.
{"formula": "LaCu13", "space_group": "Fm-3c", "property": "plasma frequency and Fermi velocity", "method": {"name": "r²SCAN", "program": "The DFT code and BoltzTraP2 26.3.1", "known_error": "In our tests on 28 metals, its plasma frequencies missed the measured ones by 13% in the median and were mostly too high, most of all in the magnets Fe and FeSn, at 1.7 and 2.6 times the measured."}, "notes": ["BoltzTraP2 interpolated the bands from 969 irreducible k-points. The sums over the Fermi surface are at 300 K, without spin–orbit coupling. The plasma frequency is Drude's, unscreened. All electrons are taken to have one mean free path λ, which isn't calculated. Correlations that make electrons heavier are left out."], "structure": {"cell": {"a": 11.477}, "sites": [["La", "8a", 0.25, 0.25, 0.25], ["Cu", "8b", 0, 0, 0], ["Cu", "96i", 0, 0.1162, 0.1797]], "relaxed_in": "r²SCAN", "starting_structure": "a calculated one from the Materials Project"}, "values": {"plasma_frequency_eV": 4.84, "rms_fermi_velocity_1e5_m_per_s": 6.01, "resistivity_times_mean_free_path_1e-16_ohm_m2": 13.4}, "ground_state": {"method": "r²SCAN", "program": "dft", "energy_above_hull_meV_per_atom": 0, "magnetic_order": "none"}, "notes_on_the_results": {"notes": ["On their own k-mesh, these sums have 0.34 states per eV and atom at the Fermi level."]}, "run_times": {"this_property": ["r²SCAN single point with band energies, 20 runs (28 atoms, 5×5×5 k-mesh): from 13 s (bands at 16 k-points) to 76 s (bands at 160 k-points) on 16 vCPUs (AMD EPYC), summing to 17 min.", "BoltzTraP2, band interpolation and Boltzmann transport, 6 runs (28 atoms, 8 bands): from 4 s (16 irreducible k-points) to 21 s (969 irreducible k-points) on 4 vCPUs (AMD EPYC), summing to 52 s.", "Together these used 4.7 vCPU-hours."]}}